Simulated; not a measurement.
{"formula": "La2Cu3Ge", "space_group": "Fmmm", "property": "orbital make-up of the electronic states", "method": {"name": "r²SCAN, with Löwdin's projections of the states", "program": "our DFT code", "known_error": "In our tests on 61 crystals, our DFT code and VASP agreed within 0.05 eV on a centre and 1 point on a share nine times in ten, but another choice of orbitals often changes a share by 10 to 60% of itself, and typically moves a centre by 0.1 eV, or by 0.3 for an early metal's d and 0.7 for a metal's p."}, "notes": ["Our DFT code projects the states on free atoms' orbitals, made orthogonal by Löwdin's method, and our own script averages over energy, so counts and shares are approximate.", "A shell's centre is the mean energy of the middle 80% of its filled states, over all its element's atoms, and its marks are the means around their 10% and 90% points. Its count includes its share of the bonds, so a formally empty shell has one too.", "Energies are from the Fermi level, and states are counted down to −12 eV, or −17 for La 5d, Ge 4s and Ge 4p. A shell may have gaps between its marks, so its centre is a mean and needn't be a level. Weight in a distant band can pull a mark far out, and the centre too.", "Densities of states are of both spins, and are converged to about 5%, except beside narrow peaks and in dips. Those at the Fermi level are averaged over about 0.1 eV, so beside a steep edge they take in its tail.", "The rest of the states lies in shells that aren't named, such as most elements' outer s, or in no orbital, as between the atoms. Most metals' empty p shells aren't projected on, so their neighbours' counts and shares take in part of that weight.", "The d shell of La is wide enough to take in part of the neighbours' states, so its weight in the filled states and at the Fermi level can be too high.", "The f shell of La is empty in the free atom, so its count is mixed in from other states, and its weight in the filled states and at the Fermi level depends much on the projection."], "values": {"filled_shells": {"La 5d": {"electrons_per_atom": 2.2, "centre_eV": -2.21, "lower_mark_eV": -5.5, "upper_mark_eV": -0.3}, "La 4f": {"electrons_per_atom": 0.2, "centre_eV": -1.7, "lower_mark_eV": -3.9, "upper_mark_eV": -0.2}, "Cu 3d": {"electrons_per_atom": 9.7, "centre_eV": -3.11, "lower_mark_eV": -3.7, "upper_mark_eV": -2.3}, "Ge 4s": {"electrons_per_atom": 1.4, "centre_eV": -8.4, "lower_mark_eV": -8.9, "upper_mark_eV": -4.0}, "Ge 4p": {"electrons_per_atom": 3.3, "centre_eV": -2.14, "lower_mark_eV": -4.4, "upper_mark_eV": -0.5}}, "states_at_the_fermi_level_per_eV_per_atom": 0.63, "mean_states_per_eV_per_atom_in_ranges_from_the_fermi_level": {"−1.5 to 0 eV": 0.62, "−0.3 to 0 eV": 0.6, "0 to 0.3 eV": 0.61, "0 to 1.5 eV": 0.73}, "shares_at_the_fermi_level_percent": {"La 5d": 52, "Ge 4p": 13, "Cu 3d": 9, "La 4f": 5, "Ge 4s": 1, "the rest": 20}, "states_at_the_fermi_level_per_eV_per_atom_of_its_element": {"La 5d": 0.98, "La 4f": 0.091, "Cu 3d": 0.11, "Ge 4s": 0.023, "Ge 4p": 0.51}}, "structure": {"cell": {"a": 8.022, "b": 8.666, "c": 14.849}, "sites": [["La", "8f", 0.25, 0.25, 0.25], ["La", "8g", 0.2372, 0, 0], ["Cu", "8i", 0, 0, 0.1678], ["Cu", "16m", 0, 0.2484, 0.4162], ["Ge", "8i", 0, 0, 0.3355]], "relaxed_in": "r²SCAN", "starting_structure": "a calculated one from the Alexandria database"}, "ground_state": {"method": "r²SCAN", "program": "our DFT code", "energy_above_hull_meV_per_atom": 45, "magnetic_order": "none"}, "notes_on_the_results": {"notes": ["Within 1.5 eV of the Fermi level the density of states, per eV and atom and averaged over about 0.1 eV, is highest (0.98) at +1.05 eV. It stays above half of that from −0.28 to +1.28 eV. Within 1.5 eV of the Fermi level it is lowest (0.38) at the lower end of that range."]}, "run_times": {"this_property": ["Our DFT code, r²SCAN single point with density of states (12 atoms, 7×7×7 k-mesh, 12×12×12 k-mesh for the density of states): 51 s on 16 vCPUs (AMD EPYC)."]}}